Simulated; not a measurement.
{"fragment": "SiCl", "formula": "SiCl", "face": "PtSi(011)", "about": "Part of a network of reactions for the thermal atomic layer deposition of PtSi on itself. The slab was cut from the crystal at rev-vdW-DF2's lattice (a = 5.657, b = 3.626, c = 5.967 Å), and is 8.2 Å thick, with its lowest 50% of atoms held and Si outermost. In rev-vdW-DF2 it had the lowest surface energy of 37 endings of 9 low-index faces that aren't polar, each in its smallest cell, at chemical potentials midway between those of the film's equilibria with its two neighbouring solids. In rev-vdW-DF2's tests of this slab with Cl, CO and an adatom, a finer k-mesh than the energies' moved an energy of adsorption by up to 0.02 eV (1.4%), and more held layers by 0.11 eV (9.7%), where the percentages are of those energies' mean size.", "method": "Plane-wave PAW DFT. rev-vdW-DF2 made the structures and vibrations, from starts that learned potentials proposed, and r²SCAN+rVV10, optB88-vdW and RPBE are single points on those structures. optB88-vdW is close kin to rev-vdW-DF2, so their agreement shows little, and RPBE has no dispersion, so it binds large fragments too weakly. A star marks what is adsorbed. Each fragment is alone in its cell on a clean face, where a film that grows is crowded and rough. Energies are electronic, with no zero-point energy unless they say so. The slab is Pt48Si48, with its lowest 48 atoms held, in a cell of 1.58 nm² by 25 Å, with a dipole correction. Its k-mesh is 2×2 shifted for structures and 2×2 shifted for energies, which are extrapolated from a Gaussian smearing of 0.2 eV. Each energy had a search for lower electronic states. rev-vdW-DF2's also tested for a magnet, and the other methods have spin only where it found one. Free molecules and solids were relaxed in rev-vdW-DF2 too, in cells and meshes of their own, and each method has one cutoff for them and the slab. Atoms count as bonded within 1.22 times the sum of their covalent radii plus 0.1 Å, and hollows of different stacking aren't told apart. Wavenumbers are with the slab held still, so by the reduced mass the stretch of a bond to one of its atoms is too low, by up to about half where that atom is much the lighter.", "search": "The learned potential PET-MAD relaxed 40 starts, which were made by docking it at random sites. It then tried 16 changes to the lowest. Another learned potential relaxed 48 more starts. DFT relaxed 5 of the proposed structures.", "known_errors": ["Against 9 binding energies of H, O and small molecules on Ru, Rh and Ir, derived from measurements, the mean absolute error was 0.33 eV (29% of the mean size) in rev-vdW-DF2, 0.49 (43%) in r²SCAN+rVV10, 0.33 (29%) in optB88-vdW and 0.29 (25%) in RPBE. In rev-vdW-DF2, all of them were too strong. RPBE's error is mostly that of NH₃ and two alkanes, which it binds too weakly or not at all. In rev-vdW-DF2, 7 differences between them of over 0.2 eV (0.61 on average) were 25% off, and 100% had the right sign. So rev-vdW-DF2 missed our pass mark (0.2 eV and 25%, with differences under 50% off and 85% right in sign). Trends between faces are barely tested. No measured case had a halogen, a precursor or a large ligand, or was on Mo or a compound.", "A random 75 early fragments were searched again, about three times as hard and from another seed. In rev-vdW-DF2 that found a state over 0.1 eV lower (3% of a mean formation energy) in 6 of them, by at most 0.8 eV. The larger ones among them had had about 50 to 65 starts on PET-MAD, where later ones have 112."], "first_starts_that_became_something_else_on_PET-MAD": {"Cl* + Si*": 5}, "formation_energy_eV": {"reaction": "SiH4(g) + HCl(g) → SiCl* + 2.5 H2(g)", "rev-vdW-DF2": -1.25, "r²SCAN+rVV10": -1.21, "optB88-vdW": -1.2, "RPBE": -0.71, "range": "0.54 eV, 49% of their mean size (0.05 eV without RPBE)", "signs": "agree"}, "in_rev-vdW-DF2": {"bonded": "Si to 2 Pt and 1 Si", "bonds_to_the_slab_Å": {"Si1–Si(s)": [2.41], "Si1–Pt(s)": [2.42, 2.46]}, "own_bonds_Å": {"Si1–Cl2": 2.08}, "bader_charge_e": 0.44, "bader_charges_e": {"Si1": 1.17, "Cl2": -0.73}, "work_function_eV": {"clean": 5.07, "with_it": 5.09}, "d_band_centre_of_the_bonded_atoms_when_clean_eV": -3.4, "largest_move_of_a_slab_atom_Å": 0.28, "wavenumbers_cm-1": "52 72 153 219 311 521", "poses_and_their_eV_above_it_on_the_structures_mesh": [["Si to 2 Pt and 1 Si", 0.0], ["Si to 1 Pt and 2 Si", 0.13], ["Si to 3 Pt and 2 Si", 0.14], ["Si to 1 Pt and 2 Si", 0.19]], "structure_Å": "Si1 0.00 0.00 0.85; Cl2 0.41 1.02 2.61; Pt(s) -0.29 1.31 -1.22; Pt(s) 1.69 -0.80 -0.68; Si(s) -2.26 0.01 0.01"}, "doubts": ["Some of these results are doubtful; see the notes after them."], "notes_on_the_results": {"doubts": ["In DFT 1 of its 5 starts didn't stay whole, and the lowest of those became Cl* + Si*, so this minimum may be a high and short-lived one, whose energy is no guide to how strongly the face binds it."]}, "run_times": ["a search for a fragment's poses with the learned potential PET-MAD (98 atoms): 130 s on 16 vCPUs (AMD EPYC).", "relaxations with a learned potential, and not DFT (98 atoms): 6 s on one shared H100.", "rev-vdW-DF2 relaxation of a slab, 6 runs (96 to 98 atoms): 43 to 516 s each on 16 vCPUs (AMD EPYC, Intel Xeon).", "rev-vdW-DF2 single point on a slab, with a search for lower electronic states, 3 runs (96 to 98 atoms): 25 to 353 s each on 16 vCPUs (AMD EPYC).", "r²SCAN+rVV10 single point on a slab, with a search for lower electronic states, 2 runs (96 to 98 atoms): 137 to 225 s each on 16 vCPUs (AMD EPYC, Intel Xeon).", "optB88-vdW single point on a slab, with a search for lower electronic states, 2 runs (96 to 98 atoms): 42 s each on 16 vCPUs (AMD EPYC).", "RPBE single point on a slab, with a search for lower electronic states, 2 runs (96 to 98 atoms): 25 to 68 s each on 16 vCPUs (AMD EPYC, Intel Xeon).", "rev-vdW-DF2 force constants of an adsorbate by finite differences in the DFT code (98 atoms): 694 s on 16 vCPUs (Intel Xeon)."]}